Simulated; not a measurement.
{"formula": "SrFeRhGe2", "space_group": "I-4m2", "property": "Bader charges", "method": {"name": "r²SCAN, with Bader's analysis of the density", "program": "our DFT code", "known_error": "In our tests on over 100 crystals, our DFT code's and VASP's mean charges of an element differed by 0.01 e in the median, and by about 0.3 e at most, in perchlorates, where our DFT code's match a calculation with all the electrons."}, "notes": ["A Bader charge is not an oxidation state: in a salt it's usually smaller, and in an alloy it also counts how the atoms share the space.", "Our own script averages the atoms' charges, and gives any maximum of the density on a bond between two like atoms of a non-metal or metalloid to those atoms.", "Electrons between the atoms, as in an electride, count as an atom's unless the density has a maximum there.", "The remaining notes are on the crystal's structure and ground state.", "r²SCAN puts the magnetic metals Cr, Fe and Co too low in energy beside many of their compounds, so one that has been made can seem unstable, most of all where that element is among its competing phases.", "r²SCAN can give a metal moments that are too large, or that the real one lacks, and can choose the wrong order."], "caution": "The crystal's structure or ground state is in some doubt; see the notes after the results.", "values": {"mean_charges_e": {"Sr": 1.38, "Fe": 0.29, "Rh": -0.74, "Ge": -0.47}, "mean_basin_volumes_Å3": {"Sr": 17.9, "Fe": 14.1, "Rh": 20.6, "Ge": 20.8}}, "structure": {"cell": {"a": 4.149, "c": 10.931}, "sites": [["Sr", "2a", 0, 0, 0], ["Fe", "2c", 0, 0.5, 0.25], ["Rh", "2d", 0, 0.5, 0.75], ["Ge", "4e", 0, 0, 0.3692]], "relaxed_in": "r²SCAN", "starting_structure": "a calculated one from the Alexandria database"}, "ground_state": {"method": "r²SCAN", "program": "our DFT code", "energy_above_hull_meV_per_atom": 75, "magnetic_order": "antiferromagnetic"}, "notes_on_the_results": {"notes": ["The remaining notes are on the crystal's structure and ground state.", "In its magnetic order, a distortion strains the crystal by up to 0.8% and shifts atoms by up to 0.02 Å, which is averaged out in the structure that is given."]}, "run_times": {"this_property": ["Our DFT code, r²SCAN single point with Bader charges (10 atoms, 480 k-points, spin-polarised): 66 s on 16 vCPUs (AMD EPYC)."]}}